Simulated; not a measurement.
{"formula": "CuPdRhS4", "space_group": "Imma", "property": "spin–orbit splittings at the band edges", "method": {"name": "r²SCAN with spin–orbit coupling", "program": "dft", "known_error": "In our tests on 11 semiconductors with no atom heavier than tellurium, r²SCAN's split-off energies were typically 5% under the measured ones (in Carrier and Wei, arXiv:cond-mat/0403409), while its gaps are usually too narrow, and its spin splittings have had only one test against measurement (Sakano et al., arXiv:1205.3005)."}, "notes": ["The bands, and so the gap, were made self-consistent with spin–orbit coupling, with no atom moved.", "The crystal has an inversion, which with time reversal keeps every level twofold, so no band's spins are split.", "Coordinates of k are in the reciprocal axes of the conventional cell.", "The remaining notes are on the crystal's structure and ground state.", "r²SCAN puts Cu's and Ag's filled d levels too high, so such a compound's gap is typically 0.6 to 1.1 eV too narrow, and can close."], "structure": {"cell": {"a": 6.974, "b": 7.003, "c": 9.859}, "sites": [["Cu", "4e", 0, 0.25, 0.6275], ["Pd", "4a", 0, 0, 0], ["Rh", "4c", 0.25, 0.25, 0.25], ["S", "8h", 0, 0.0212, 0.2428], ["S", "8i", 0.2347, 0.25, 0.01]], "relaxed_in": "r²SCAN", "starting_structure": "a calculated one from the Alexandria database"}, "values": {"r²SCAN_gap_without_the_coupling_eV": 0.08, "r²SCAN_gap_with_the_coupling_eV": 0.08, "valence_top_at": "near k = (0, 0, 0.67)", "conduction_bottom_at": "zone-boundary point k = (0, 0, 1)", "valence_spin_splitting_meV": 0, "valence_spin_splitting_coefficient_α_eV_Å": 0, "conduction_spin_splitting_meV": 0, "conduction_spin_splitting_coefficient_α_eV_Å": 0}, "ground_state": {"method": "r²SCAN", "program": "dft", "energy_above_hull_meV_per_atom": 0, "magnetic_order": "none"}, "notes_on_the_results": {"notes": ["Without the coupling, neither edge is a threefold level that lies clear of the other bands, so no split-off energy is given."]}, "run_times": {"this_property": ["r²SCAN+SOC single point with band energies (14 atoms, 4×4×4 k-mesh, with a search for the band edges over many further k-points): 14 s on 16 vCPUs (AMD EPYC)."]}}